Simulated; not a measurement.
{"formula": "VSeS", "space_group": "R-3m", "property": "electric field gradients and quadrupole couplings", "method": {"name": "r²SCAN+rVV10", "program": "dft", "known_error": "In our tests on 74 crystals, none a known magnet or with a U, 83 quadrupole couplings lay typically 10% from the measured ones, but small ones can be far off, and in four salts with nearly degenerate d orbitals Fe's Mössbauer splittings were mostly 1.6 to 3 times too large."}, "notes": ["The gradients are for atoms at rest. Vzz is the tensor's principal value of largest size. A coupling is the size of eQVzz/h, for the isotope's tabulated quadrupole moment Q (Stone, IAEA, INDC(NDS)-0833, 2021).", "The gradients are those of the magnetic state, whose order, uneven filling of the orbitals or slight distortion can give a site a gradient or an asymmetry that the structure's symmetry forbids. Where it makes a site's atoms differ, the largest is given. An NQR line leaves out the hyperfine field of that order, which would split it.", "The remaining notes are on the crystal's structure and ground state.", "Without a U, r²SCAN+rVV10 can turn an insulating sulfide or selenide with moments into a metal, as r²SCAN did GaV₄S₈ in our tests, though most such metals had no gap in HSE06 either.", "r²SCAN+rVV10 can give a metal moments that are too large, or that the real one lacks, and can choose the wrong order."], "caution": "Some of these results are doubtful; see the notes after them.", "values": {"sites": {"V": {"Vzz_1e21_V_per_m2": -3.85, "asymmetry": 0.0, "Vzz_axis": "along c", "isotope": "51V", "quadrupole_coupling_size_MHz": 4.85, "highest_NQR_line_MHz": 1.04}, "Se": {"Vzz_1e21_V_per_m2": -13.3, "asymmetry": 0.0}, "S": {"Vzz_1e21_V_per_m2": -2.25, "asymmetry": 0.0, "isotope": "33S", "quadrupole_coupling_size_MHz": 3.78, "highest_NQR_line_MHz": 1.89}}}, "structure": {"cell": {"a": 3.328, "c": 36.158}, "sites": [["V", "6c", 0, 0, 0.0769], ["Se", "6c", 0, 0, 0.2119], ["S", "6c", 0, 0, 0.3731]], "relaxed_in": "r²SCAN+rVV10", "starting_structure": "a calculated one from the Alexandria database"}, "ground_state": {"method": "r²SCAN+rVV10", "program": "dft", "energy_above_hull_meV_per_atom": 43, "magnetic_order": "ferromagnetic", "kind_of_order_is_decided_in_this_method": false}, "notes_on_the_results": {"notes": ["By Löwdin's projections, V's d orbitals hold 3.75 electrons, and dxy + dx²−y² − (dxz + dyz)/2 − dz² is −0.13, with z along the axis of Vzz. These counts move charge from anions to cations, so they compare only between sites with like neighbours, and to about 0.03 electron. A positive imbalance makes Vzz more positive, but uneven p orbitals, which aren't counted, often outweigh it.", "At Se and S, a coarser mesh of k-points may change the gradient by up to a quarter, or by 0.04 × 10²¹ V/m² where it is small.", "The remaining notes are on the crystal's structure and ground state.", "The crystal's relaxation began in space group C2/m with 6 atoms in the primitive cell, and ended within 0.03 Å of the higher symmetry of space group R-3m.", "The magnetic order is undecided, since the lowest states are too close to rank with confidence."]}, "run_times": {"this_property": ["r²SCAN+rVV10 single point with electric field gradients, 2 runs (6 atoms, spin-polarised): 63 s (1,805 k-points) and 82 s (3,750 k-points) on 16 vCPUs (AMD EPYC).", "r²SCAN+rVV10 single point (6 atoms, 900 k-points, spin-polarised): 38 s on 16 vCPUs (AMD EPYC).", "Together these used 49 vCPU-minutes."]}}